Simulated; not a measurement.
{"formula": "BaCu5In2", "space_group": "Immm", "property": "relaxed structure and formation energy", "method": {"name": "r²SCAN", "program": "dft", "known_error": "On alloys and other crystals with few anions or none in our tests, it missed measured formation enthalpies by 0.05 eV per atom and volumes by 1.5% on average. Its competing phases and elements may have used any of our builds. Put on one zero, their energies agreed within 0.13 meV per atom in nine of ten, but about one magnetic run in fifty ended in another state."}, "notes": ["The hull is built from a list of measured and predicted phases of these elements, in the same method. Most of those were relaxed by a learned potential and then loosely by DFT, which in a few left the potential's cell as it was.", "In our tests the cohesive energies of 22 transition metals missed by 0.4 eV per atom on average, and a compound carries its elements' errors in proportion.", "The states at the Fermi level are averaged over about 0.1 eV.", "A label such as Cu1 counts that element's sites, in the structure's order.", "The formation energy is relative to bcc Ba, fcc Cu and tetragonal In.", "Our list of phases has no other structure of this formula, so none was compared."], "values": {"formation_energy_eV_per_atom": -0.009, "energy_above_hull_meV_per_atom": 237, "cohesive_energy_eV_per_atom": 3.3, "band_gap_eV": 0.0, "states_at_fermi_level_per_eV_per_atom": 0.43, "unenhanced_sommerfeld_coefficient_mJ_per_K2_per_mol_of_atoms": 1.0, "density_g_per_cm3": 7.33, "volume_Å3_per_atom": 19.39, "magnetic_order": "none", "dimensions_of_bonding": 3, "is_polar": false, "nearest_neighbours_Å": {"Cu–Cu": 2.34, "Cu–In": 2.64, "Ba–Cu": 3.29}, "neighbours": {"Ba": "10 Cu (8 at 3.29 and 2 at 3.37 Å) and 4 In at 3.53 Å", "Cu1": "2 In at 2.64 Å, 8 Cu at 2.71 Å and 2 Ba at 3.37 Å [cuboctahedron]", "Cu2": "4 Cu (1 at 2.34, 1 at 2.49 and 2 at 2.71 Å), 3 In (1 at 2.71 and 2 at 2.78 Å) and 2 Ba at 3.29 Å", "In": "7 Cu (1 at 2.64, 2 at 2.71 and 4 at 2.78 Å) and 2 Ba at 3.53 Å"}, "shortest_distances_of_other_pairs_Å": {"In–In": 3.97}, "lowest_mixture_of_other_formulas": [{"formula": "Cu", "share_of_atoms": 0.625}, {"formula": "BaIn2", "space_group": "Imma", "share_of_atoms": 0.375, "formation_energy_eV_per_atom": -0.655, "structure_is_from": "the Materials Project"}], "energy_above_that_mixture_meV_per_atom": 237}, "structure": {"cell": {"a": 4.204, "b": 6.734, "c": 10.957}, "sites": [["Ba", "2a", 0, 0, 0], ["Cu", "2d", 0.5, 0, 0.5], ["Cu", "8l", 0, 0.1739, 0.3863], ["In", "4j", 0.5, 0, 0.2588]], "relaxed_in": "r²SCAN", "before_relaxation": {"source": "a guess, made by putting other elements into a known structure and scaling its cell", "space_group": "Immm", "cell": {"a": 4.186, "b": 6.777, "c": 11.007}, "sites": [["Ba", "2a", 0, 0, 0], ["Cu", "2d", 0.5, 0, 0.5], ["Cu", "8l", 0, 0.1941, 0.3755], ["In", "4j", 0.5, 0, 0.2599]]}}, "notes_on_the_results": {"notes": ["DFT reaches this structure both by itself and after a learned potential has taken the relaxation's first steps. No distortion of lower symmetry was looked for, except any that an order of spins or orbitals brings, so the crystal may be unstable against one.", "No lower state came from starting with parallel spins."]}, "run_times": {"relaxation_and_ground_state": ["The learned potential PET-MAD, first guess at the structure, which DFT may not use (8 atoms): 15 s on 4 vCPUs (AMD EPYC).", "r²SCAN single point, 6 runs (8 atoms): from 11 s (240 k-points, light settings) to 35 s (648 k-points) on 4 vCPUs (AMD EPYC), summing to 1.9 min.", "r²SCAN relaxation (8 atoms, 240 k-points, 5 steps): 9 s on 16 vCPUs (AMD EPYC).", "r²SCAN relaxation (8 atoms, 120 k-points, 5 steps): 15 s on 4 vCPUs (AMD EPYC).", "r²SCAN single point with band energies (8 atoms, 300 k-points, bands at 233 k-points): 13 s on 16 vCPUs (AMD EPYC).", "Together these used 15 vCPU-minutes."]}}